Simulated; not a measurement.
{"formula": "LiTiF5", "space_group": "C2/c", "property": "point defect", "of": {"defect": "Nb on Ti's site"}, "method": {"name": "r²SCAN supercell at one k-point, searched from several starting structures in PBEsol, relaxed in VASP, given its energies by single points in our DFT code, corrected for its size, and set against HSE06's band edges", "program": "VASP 6.6.1 for the supercells' structures, with our DFT code for their energies, our DFT code for the band edges and the permittivity, and pydefect 0.10.1 for the correction", "known_error": "Twenty donors' levels were 0.15 eV from measured ones on average, but the seven deeper than 0.1 eV were 0.4 off and the worst 1.4; formation energies were 0.5 eV off for Schottky and Frenkel pairs, nearly all in halides, and a like calculation of neutral oxygen vacancies was 0.8 eV off. All those tests but the oxygen vacancies' had VASP's energies for the supercells, and not our DFT code's. The cells weren't relaxed again in our DFT code, which would usually change the energies only slightly. A capture's relaxation and emission peak are more sensitive to that."}, "notes": ["Charges from +1 to −1 were calculated, in a supercell of 70 atoms whose images lie 10.1 Å apart. There, at one mean-value k-point, away from Γ, VASP relaxed eleven defect structures with PBEsol, and then, with r²SCAN, the best at each charge that the defect held. A relaxation stops, often at its first step in the second functional, once it is predicted to gain under 4 meV more in the first or 8 meV in the second, and that gain is counted. One that runs out of steps may have up to 50 meV left. The size correction (after Kumagai and Oba) uses a static permittivity of 5 to 26 by axis.", "Each charge's spin was chosen at a k-point that splits degenerate levels, and in PBEsol unless another came close there, so a higher one may be the true one. Only the nearest neighbours are listed, so longer bonds may be left out. HSE06 often makes so wide a gap too narrow, by a few tenths of an eV or, in the widest, by over 2 eV, so levels may lie further from one edge or both than is given, and one just inside the true gap may be missed. The edges' error also passes into the formation energies of charged states, and of those with a shallow or localised carrier.", "The remaining notes are on the crystal's structure and ground state.", "The gap of a halide in r²SCAN is typically 25 to 35% too narrow, by our tests."], "caution": "Some of these results are doubtful; see the notes after them.", "structure": {"cell": {"a": 8.129, "b": 6.733, "c": 7.559, "beta": 118.66}, "sites": [["Li", "4e", 0, 0.4414, 0.25], ["Ti", "4a", 0, 0, 0], ["F", "4e", 0, 0.9296, 0.25], ["F", "8f", 0.0299, 0.2632, 0.4564], ["F", "8f", 0.2445, 0.4653, 0.861]], "relaxed_in": "r²SCAN", "starting_structure": "a calculated one from the Alexandria database"}, "values": {"host_band_gap_eV": 6.38, "stable_charges": [1, 0], "further_charges_may_be_stable": true, "transition_levels": [{"charges": "+1/0", "above_valence_band_eV": 5.46, "below_conduction_band_eV": 0.92}], "formation_energy_with_fermi_level_at_valence_band_top_eV": {"+1": -4.27, "0": 1.19}, "formation_energy_with_fermi_level_in_mid_gap_eV": -1.08, "growth_for_these_energies": {"favours_the_defect": "most", "chemical_potentials_from_elements_at_0_K_eV": {"Nb": -4.31, "Ti": -5.31}, "in_equilibrium_with": ["the phases into which the crystal would decompose, in its place", "solid TiF₄ from the Materials Project", "solid Li₂TiF₆ from the Materials Project", "solid LiNbF₆ from the Materials Project", "solid Li₂Ti₄F₁₇ from our own calculations"]}, "unpaired_electrons": {"+1": 0, "0": 1}, "capture_of_a_carrier": {"charge_before": 0, "captures": "hole", "zero_phonon_line_eV": 5.46, "relaxation_energy_eV": 1.37, "mean_phonon_energy_meV": 74, "huang_rhys_factor": 18.6, "classical_barrier_to_nonradiative_capture_eV": 3.04, "emission_peak_if_radiative_eV": 4.08, "emission_width_at_300_K_eV": 0.79}}, "ground_state": {"method": "r²SCAN", "program": "our DFT code", "energy_above_hull_meV_per_atom": 12, "magnetic_order": "none"}, "notes_on_the_results": {"notes": ["Aligned by the mean electrostatic potential, HSE06's valence-band top lies 1.05 eV below r²SCAN's, and its conduction-band bottom 0.63 eV above r²SCAN's, whose gap is 4.69 eV with the supercell's settings. Unless it is said below, a deep level stays put while those edges move, so its depth changes by that edge's shift.", "The formation energies and levels are from single points in our DFT code with r²SCAN, at the same k-point, on the structures that VASP relaxed: the perfect cell's and the defect's at charges of +1, 0 and −1. The elements' energies are our DFT code's too, as the chemical potentials are. The structures, the spins, the orbitals that decide which states count and the relaxation that follows a capture are VASP's. So are r²SCAN's own gap and band edges above, and the energy by which the perfect crystal traps a carrier, which therefore compares only roughly with the energies here.", "At a charge of +1, it has 6 F at 1.91 to 1.95 Å, where Ti had 6 F at 1.84 to 1.95 Å. At a charge of 0, with one unpaired electron and 78% of the atoms' spin on one Nb, it has 6 F at 1.97 to 2.04 Å, where Ti had 6 F at 1.84 to 1.95 Å. At a charge of −1, it has 6 F at 1.95 to 2.02 Å, where Ti had 6 F at 1.84 to 1.95 Å.", "These energies put the crystal 12 meV per atom above its competing phases of other formulas, which is within the functional's error, so it is taken as level with them, which narrows the chemical potentials' range or fixes them.", "At a charge of 0 the defect can capture a hole from the valence-band top, which frees 5.46 eV. The atoms then move, by 1.9 amu^½ Å in mass-weighted distance, and give 1.37 eV to phonons, so the emission peaks at 4.08 eV. Of that relaxation, 0.68 eV is the correction for the cell's size, mostly for the ions' polarisation beyond it. The motion and its forces are only those within the cell. By the forces that set off that motion, the phonons' mean energy is 74 meV, and so the Huang–Rhys factor is 19. That makes the band 0.75 eV wide at half its height in the cold, and 0.79 eV at 300 K. The two states' parabolas cross 3.0 eV up, which is the classical barrier to capture without light. Any error in HSE06's gap passes into these energies. Stiff modes rule the phonons' mean energy, so the Huang–Rhys factor is a lower bound. This isn't the light of a transition within Nb's own d or f shells, which wasn't calculated. The hole is taken from its band's edge, though by this method it first traps itself in this crystal, by 2.10 eV, which would lower the zero-phonon line by as much. In our tests in GaN, this method's emission peaks were 0.15 to 0.9 eV too low.", "Where Nb has a partly filled d or f shell, its levels are less sure, since r²SCAN misplaces such a shell. At a charge of −1 a state with two unpaired electrons lay lowest in PBEsol, but had some of its charge in a band. So the one that was kept, with no unpaired electrons, may be an excited state, and that charge more stable than it seems.", "At a charge of −1, but for the move of the conduction-band bottom to HSE06's, electrons are bound hardly more deeply than in the perfect crystal, if at all, and may lie on the host. So that charge isn't counted. Whether a charge more negative than 0 is stable isn't known, since that turns on an energy that this method can't give.", "These numbers aren't settled, and are only for information. With the Fermi level at the valence-band top, the formation energy came out at 7.38 eV at a charge of −1. Counted from the valence-band top, the runs put the level (0/−1) at 6.19 eV.", "F₂ is taken as no richer than at 1000 K and 1 bar, and all else is at 0 K. With the Fermi level less than 4.27 eV above the valence-band top its energy is below zero, so it would form until it had pushed the Fermi level back."]}, "run_times": {"this_property": ["Our DFT code, r²SCAN single point (14 atoms, 63 k-points): 12 s on 4 vCPUs (Intel Xeon).", "Our DFT code, HSE06 single point with band energies (14 atoms, 32 k-points, bands at 1 k-point): 27 s on 16 vCPUs (Intel Xeon).", "Our DFT code, r²SCAN single point with band energies (14 atoms, 128 k-points, bands at 4 k-points): 10 s on 4 vCPUs (Intel Xeon).", "Our DFT code, r²SCAN DFPT Γ-point phonons, permittivity and Born charges with their ground state (14 atoms, 63 k-points, further k-points of its own for the field's response): 40 s on 16 vCPUs (Intel Xeon).", "pydefect, finite-size charge corrections, 14 runs: 1 to 2 s each on 4 vCPUs, summing to 26 s.", "Our DFT code, r²SCAN single point, 4 runs (70 atoms, 1 k-point): from 11 s to 49 s (spin-polarised) on 4 vCPUs (Intel Xeon), summing to 97 s.", "Its runs, timed or not, include those on the perfect crystal, and any on an element, but not those behind its hull of competing phases."]}}